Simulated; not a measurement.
{"formula": "RbFeF4", "space_group": "P4/mbm", "property": "phonon spectrum", "method": {"name": "harmonic phonons by finite displacements in r²SCAN+U", "program": "Our DFT code for the forces and phonopy 4.13 for the interpolation, with our own scripts for the force constants and sums", "known_error": "In our tests of r²SCAN, 11 of 136 crystals with a measured structure had an imaginary mode, and in 7 crystals whose lowest mode was at 20i to 73i cm⁻¹, VASP's lay within 9 cm⁻¹ of it."}, "notes": ["The force constants are from frozen waves at 6 distinct wavevectors, on a superlattice that is at least 10 Å across.", "The LO–TO splitting is from Born charges and ε∞ found by perturbation theory in our DFT code with PBEsol+U, on the crystal as relaxed in PBEsol+U, with a U of 3.5 eV on Fe, so the longitudinal modes and the highest frequency are less sure than the rest.", "The optical frequencies at Γ are without the shift of the longitudinal modes.", "The zone's boundary is listed only where a wave doubles the cell.", "The dispersion's lines are in the reciprocal axes of the conventional cell, and run from Γ up to the wave that doubles the primitive cell. A point with * is interpolated, which is least sure for the lowest branches, and can make a real mode imaginary. At ζ = 0 the longitudinal modes have their shift for that direction.", "A negative frequency is an imaginary one.", "The remaining notes are on the crystal's structure and ground state.", "A real form can lie above another if it is made at high pressure or temperature. DFT can also misrank two forms, as r²SCAN puts rutile above anatase, and hcp Co above bcc.", "In our tests on five chlorides and bromides, the gap in r²SCAN with a U was up to 1.5 eV too narrow. We have tested no fluoride, whose gap may be several eV too narrow.", "r²SCAN+U can choose the wrong magnetic order, or give one to a crystal that really has none."], "caution": "Some of these results are doubtful; see the notes after them.", "structure": {"cell": {"a": 5.363, "c": 6.443}, "sites": [["Rb", "2c", 0, 0.5, 0.5], ["Fe", "2a", 0, 0, 0], ["F", "4e", 0, 0, 0.2934], ["F", "4g", 0.1868, 0.6868, 0]], "relaxed_in": "r²SCAN+U (U = 2.5 eV on Fe)", "starting_structure": "a calculated one from the Materials Project"}, "values": {"has_imaginary_modes": true, "most_imaginary_frequency_cm-1": -50, "most_imaginary_at": "M", "highest_frequency_cm-1": 631, "optical_frequencies_at_gamma_cm-1": [-40, -40, 32, 58, 65, 65, 87, 87, 136, 136, 168, 168, 170, 170, 178, 178, 184, 219, 219, 258, 258, 278, 304, 360, 360, 429, 444, 488, 488, 509, 516, 520, 600], "highest_longitudinal_frequency_at_gamma_cm-1": 613, "frequencies_at_zone_boundary_cm-1": {"M": [-50, -50, 48, 48, 56, 56, 79, 79, 86, 86, 103, 103, 165, 165, 166, 166, 185, 185, 206, 206, 230, 230, 237, 237, 262, 262, 408, 408, 445, 445, 482, 482, 515, 515, 570, 570], "Z": [-29, -29, 33, 34, 34, 52, 52, 86, 89, 89, 99, 129, 129, 169, 172, 172, 176, 176, 184, 194, 217, 217, 260, 260, 291, 304, 360, 360, 395, 429, 488, 488, 492, 554, 597, 631], "X": [-22, -22, 39, 39, 70, 70, 80, 80, 80, 80, 111, 111, 140, 140, 168, 168, 197, 197, 219, 219, 234, 234, 267, 267, 284, 284, 334, 334, 463, 463, 465, 465, 515, 515, 604, 604], "A": [41, 41, 48, 48, 61, 61, 68, 68, 92, 92, 116, 116, 143, 143, 176, 176, 179, 179, 206, 206, 219, 219, 247, 247, 278, 278, 402, 402, 403, 403, 482, 482, 560, 560, 565, 565], "R": [45, 45, 58, 58, 66, 66, 80, 80, 94, 94, 99, 99, 129, 129, 182, 182, 190, 190, 215, 215, 236, 236, 280, 280, 284, 284, 327, 327, 411, 411, 463, 463, 571, 571, 598, 598]}, "dispersion_cm-1": {"(ζ, 0, 0)": {"ζ = 0": [-40, -40, 0, 0, 0, 32, 58, 65, 74, 87, 87, 136, 137, 168, 168, 170, 170, 178, 184, 190, 219, 258, 258, 278, 279, 304, 360, 365, 429, 444, 488, 509, 516, 520, 579, 600], "ζ = 1/4*": [-44, 4, 30, 39, 48, 50, 56, 82, 87, 88, 97, 127, 135, 139, 168, 170, 182, 186, 202, 205, 227, 252, 260, 275, 288, 289, 345, 353, 442, 449, 481, 494, 511, 519, 593, 602], "ζ = 1/2": [-22, -22, 39, 39, 70, 70, 80, 80, 80, 80, 111, 111, 140, 140, 168, 168, 197, 197, 219, 219, 234, 234, 267, 267, 284, 284, 334, 334, 463, 463, 465, 465, 515, 515, 604, 604]}, "(ζ, ζ, 0)": {"ζ = 0": [-40, -40, 0, 0, 0, 32, 58, 65, 74, 87, 87, 136, 137, 168, 168, 170, 170, 178, 184, 190, 219, 258, 258, 278, 279, 304, 360, 365, 429, 444, 488, 509, 516, 520, 579, 600], "ζ = 1/4*": [-48, 29, 38, 39, 42, 49, 71, 76, 80, 95, 112, 127, 131, 146, 168, 170, 175, 198, 209, 212, 215, 248, 260, 265, 272, 278, 335, 390, 441, 456, 480, 486, 512, 518, 588, 596], "ζ = 1/2": [-50, -50, 48, 48, 56, 56, 79, 79, 86, 86, 103, 103, 165, 165, 166, 166, 185, 185, 206, 206, 230, 230, 237, 237, 262, 262, 408, 408, 445, 445, 482, 482, 515, 515, 570, 570]}, "(0, 0, ζ)": {"ζ = 0": [-40, -40, 0, 0, 0, 32, 65, 65, 87, 87, 109, 136, 136, 168, 168, 170, 170, 178, 178, 184, 219, 219, 258, 258, 281, 304, 360, 360, 429, 444, 488, 488, 509, 516, 600, 613], "ζ = 1/4*": [-35, -35, 21, 21, 33, 56, 60, 60, 88, 88, 107, 133, 133, 169, 172, 172, 176, 176, 181, 184, 218, 218, 259, 259, 286, 304, 360, 360, 416, 429, 488, 488, 503, 535, 599, 623], "ζ = 1/2": [-29, -29, 33, 34, 34, 52, 52, 86, 89, 89, 99, 129, 129, 169, 172, 172, 176, 176, 184, 194, 217, 217, 260, 260, 291, 304, 360, 360, 395, 429, 488, 488, 492, 554, 597, 631]}}, "density_of_states": {"bin_width_cm-1": 40, "percent_of_modes": [4, 14, 12, 7, 12, 8, 10, 3, 3, 2, 4, 5, 3, 3, 6, 1], "percent_imaginary": 2.5}, "mean_frequency_cm-1": null, "zero_point_energy_meV_per_atom": null, "vibrational_entropy_J_per_K_mol_atoms": null, "isochoric_heat_capacity_J_per_K_mol_atoms": null}, "ground_state": {"method": "r²SCAN+U", "program": "our DFT code", "energy_above_hull_meV_per_atom": 7, "magnetic_order": "antiferromagnetic"}, "notes_on_the_results": {"notes": ["There are imaginary modes at 4 of the 6 wavevectors that were calculated. The lowest calculated mode is 50i cm⁻¹ at M. It has 78% of its kinetic energy on F and 22% on Rb. F moves furthest. So the crystal would distort at 0 K, unless zero-point motion prevents it. Heat can make such a structure stable, which harmonic phonons can't show.", "The sums over the modes don't count as values, since they need every mode to be real. With every imaginary mode, which is 2.5% of all, taken as a real one of the same size, the sums over the zone give a mean frequency of 238 cm⁻¹, a zero-point energy of 44.3 meV per atom, and at 298 K an entropy of 31.3 and a heat capacity of 21.6 J/(K·mol of atoms).", "The forces are those of its calculated antiferromagnetic order at 0 K.", "The remaining notes are on the crystal's structure and ground state.", "The crystal lies 7 meV per atom above another structure of this formula, a measured one (COD 1000439) in space group Pbcm."]}, "run_times": {"this_property": ["Our DFT code, r²SCAN+U single point (24 atoms, 32 k-points, spin-polarised): 28 s on 4 vCPUs (AMD EPYC).", "Our DFT code, r²SCAN+U single point, 30 runs (spin-polarised): from 11 s (24 atoms, 32 k-points) to 32 s (48 atoms, 16 k-points) on 16 vCPUs (AMD EPYC), summing to 11 min.", "Our DFT code, PBEsol+U single point, 2 runs (24 atoms, spin-polarised): 12 s (32 k-points) and 21 s (100 k-points) on 4 vCPUs (AMD EPYC).", "Our DFT code, PBEsol+U relaxation (24 atoms, 32 k-points, spin-polarised, 5 steps): 6 s on 16 vCPUs (AMD EPYC).", "Our DFT code, PBEsol+U single point with band energies (24 atoms, 100 k-points, bands at 28 k-points, spin-polarised): 12 s on 16 vCPUs (AMD EPYC).", "Our DFT code, PBEsol+U single point with band energies (24 atoms, 100 k-points, bands at 4 k-points, spin-polarised): 21 s on 4 vCPUs (AMD EPYC).", "Our DFT code, PBEsol+U DFPT permittivity and Born charges with their ground state (24 atoms, 75 k-points, 144-point k-mesh for the field's response in a reduced basis, spin-polarised): 3.2 min on 16 vCPUs (AMD EPYC).", "phonopy, phonon spectrum and thermal properties from given force constants (12 atoms): 2 s on 4 vCPUs (AMD EPYC).", "phonopy, phonon density of states from given force constants (12 atoms): 2 s on 4 vCPUs (AMD EPYC).", "phonopy, phonon dispersion from given force constants (12 atoms): 2 s on 4 vCPUs (AMD EPYC).", "Together these used 3.9 vCPU-hours."]}}